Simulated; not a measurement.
{"formula": "InP", "crystal": "InP", "space_group": "F-43m", "property": "how much a point defect lowers the lattice thermal conductivity", "of": {"defect": "Li on In's site", "site": "4a (0, 0, 0)", "charge": -2, "unpaired_electrons": 0, "guest's_distance_from_that_site_in_r²SCAN_Å": 0.0, "masses_amu": {"Li": 6.9, "In": 114.8}, "1e20_per_cm3_as_percent_of_the_atoms": 0.26}, "series": ["Defects on In's site in InP, at a charge of −2, as scatterers of heat", "Li on In's site in InP, at each charge, as a scatterer of heat", "Li on In's site in different crystals, at a charge of −2, as a scatterer of heat"], "method": {"programs": "VASP 6.6.1 for the forces, phono3py 4.13 for three-phonon scattering and the Boltzmann equation, FourPhonon 1.3 for four-phonon scattering, and our own scripts for the sum over the three lowest branches, isotope scattering (by Tamura's formula), relaxations, force constants and T-matrix", "steps": ["The defect's spin and starting structure were taken from a separate search of ours in VASP, among several structures. By that search's energies in r²SCAN+rVV10, set against HSE06's band edges, this is its stable charge for Fermi levels from 0.18 to 1.42 eV above the valence-band top, in a gap of 1.42 eV.", "It was relaxed in r²SCAN in supercells of 64 and 216 sites, and from r²SCAN's structure in HSE06 and in PBEsol in 64, each at that method's own lattice constants, in a uniform background charge. Since one k-point can distort a defect in the small supercell, r²SCAN relaxed it there with 4 symmetric ones, and the force that one alone then leaves was taken out of the other two methods' relaxations. Its distances and stretching constants are given for the large supercell in r²SCAN, and for the small one in the other two.", "In each of those, force constants were calculated for the guest and its first neighbours, and for any far-moved or spin-bearing atoms and their neighbours, by moves of ±0.02 Å, with symmetry used for equivalent atoms. In r²SCAN's small supercell that was done for the nearest 17 atoms, out to about the second neighbours, and every method takes the outer ones' part from there. HSE06 and PBEsol take the change from the small supercell to the large one from r²SCAN. Further out, to about 12 Å, the change in the force constants comes from the defect's strain and the pure crystal's third-order constants.", "Each phonon's rate of scattering is the T-matrix's, which holds to all orders for one defect in an endless crystal (after Mingo and others, 2010). It's averaged over the defect's orientations, multiplied by the concentration, and added to the phonon's other rates. A rate that is given for a frequency is a weighted mean over the phonons within about 12% of it, each scaled to it as the fourth power (or within about 20% and as the square, for the pure crystal's). So near a sharp resonance it can be far from the rate at that very frequency. Mass and bonds interfere, so their separate parts don't add up to the whole. A resonance here is a frequency at which one scattering channel's phase shift rises through an odd multiple of π/2, where that channel scatters as strongly as it can. It may be sharp or very broad, and is counted only if the shift goes on by at least 0.1π before it falls back. The shifts are found with the crystal's spectrum smoothed over about 0.2% of its highest frequency, so a resonance that needs a sharper feature of that spectrum, such as a flat band's edge, isn't counted. In 200 tests on coarser grids of frequencies and wavevectors, 96% gave the same result within 3%. In the others the lowest resonance moved by up to 60%, or was found on only one grid.", "The pure crystal was relaxed in each method, at 0 K and with no thermal expansion. HSE06's was relaxed in r²SCAN with the hybrid's change in the forces and stress added, as found in a supercell of 64 atoms.", "Its harmonic force constants come from moving each atom by ±0.02 Å, in r²SCAN in a supercell of 216 atoms. HSE06's and PBEsol's are those, plus the method's own difference from r²SCAN in 64 atoms. Each supercell has one k-point, away from Γ, and a cutoff of 420 eV. The host's In has its d shell in the PAW core. The dipoles' long-range part has VASP's Born charges in PBEsol, and the electronic permittivity in r²SCAN from our DFT code. It's multiplied by 1.01 in HSE06 and 0.87 in PBEsol, as fitted to their distant force constants.", "Its third- and fourth-order constants were fitted to the forces in small, randomly shaken supercells, in r²SCAN and in PBEsol. HSE06 has no fit of its own. It takes r²SCAN's, with the third order multiplied by 1.04, the ratio of the two methods' cubic forces in one shaken supercell.", "The conductivity is the lattice's alone, with three-phonon, four-phonon and natural isotope scattering, and is a mean over directions unless one is named. Relaxation times were summed over a mesh of 29,791 wavevectors, except in the three lowest branches, which our own script summed over 6,000 distinct ones that crowd towards Γ. There the three- and four-phonon rates are interpolated, with the three-phonon ones near Γ calculated on meshes two and four times as fine. For longer waves than were calculated, both are taken to fall as the square of the frequency. What the full solution of the Boltzmann equation adds to the relaxation times' result was taken from a mesh of 9,261 wavevectors, and the tunnelling between branches was added."], "known_error": "This method missed our pass mark against measurements at 300 K. For 11 impurities that give few free carriers, r²SCAN's added thermal resistivity is typically off by a factor of 1.6, either way, where the mark was 1.5. The worst three are off by 2.5 to 3, and the conductivity itself typically by 22%. Of 21 pairs of their samples that differ clearly, 15 are in the right order. A twelfth impurity gave no result. It's much worse for dopants that give free carriers. For five in Si, 3C-SiC and GaN, the measured added resistivity is typically four times r²SCAN's, and can be far more, probably because the carriers' own scattering is left out. So these values aren't those of a crystal with that many free carriers. The change in the force constants is cut off beyond the nearest atoms, in every method alike. Against r²SCAN's own forces for a frozen sound wave, on ten dopants, that put the bonds' part of the scattering off by about 10% in the middle of the acoustic band, and by a typical factor of 1.5 (2.7 at worst) at the lowest frequencies tested, either way. Against published calculations of 12 defects, r²SCAN's added resistivity is within 40% for nine. For three shallow dopants it's about two to four times smaller than theirs, which we haven't explained."}, "results": {"r²SCAN": {"mean_conductivity_at_300_K_without_free_carriers_W_per_m_K": {"pure": 63.4, "1e17 per cm³": 63.2, "1e18 per cm³": 61.2, "1e19 per cm³": 48.7, "1e20 per cm³": 23.4, "1e21 per cm³": 8.92}, "defects_per_cm3_that_lower_it_by": {"a tenth": 3.3e+18, "half": 4.5e+19}, "with_1e20_defects_per_cm3": {"fall_at_300_K_percent": 63, "added_thermal_resistivity_at_300_K_m_K_per_kW": 27, "conductivity_at_300_K_with_part_of_the_scattering_W_per_m_K": {"the change of mass alone": 33.3, "the change of the bonds alone": 25.3}, "other_conductivities_W_per_m_K": {"at 200 K": {"pure": 114, "with_defects": 32.0}, "at 400 K": {"pure": 41.8, "with_defects": 18.8}, "at 600 K": {"pure": 23.1, "with_defects": 13.4}, "with boundaries that limit free paths to 20 nm, at 300 K": {"pure": 5.05, "with_defects": 3.48}, "with boundaries that limit free paths to 100 nm, at 300 K": {"pure": 14.2, "with_defects": 7.1}, "with boundaries that limit free paths to 1000 nm, at 300 K": {"pure": 36.9, "with_defects": 13.6}}, "below_which_half_of_the_heat_is_carried_by_relaxation_times_at_300_K": {"frequency_THz": {"pure": 1.5}, "free_path_nm": {"pure": 620}}, "mean_scattering_rates_of_phonons_at_300_K_per_ns": {"0.5 THz": {"by_the_defects": 0.11, "by_their_mass_alone": 0.043, "by_their_bonds_alone": 0.068, "in_the_pure_crystal": 1.2}, "1 THz": {"by_the_defects": 2.2, "by_their_mass_alone": 0.73, "by_their_bonds_alone": 1.8, "in_the_pure_crystal": 5.0}, "1.5 THz": {"by_the_defects": 18, "by_their_mass_alone": 4.4, "by_their_bonds_alone": 27, "in_the_pure_crystal": 5.9}, "2 THz": {"by_the_defects": 48, "by_their_mass_alone": 18, "by_their_bonds_alone": 49, "in_the_pure_crystal": 20}}}, "lowest_resonance": {"frequency_THz": 3.0}, "the_guest's_neighbours": [{"to": "4 P", "distance_Å": 2.45, "stretching_constant_eV_per_Å2": 2.5}], "In's_neighbours_in_the_pure_crystal": [{"to": "4 P", "distance_Å": 2.58, "stretching_constant_eV_per_Å2": 5.6}], "principal_stiffnesses_against_moving_that_atom_alone_eV_per_Å2": {"Li": [3.7, 3.7, 3.7], "In in the pure crystal": [9.1, 9.1, 9.1]}}, "HSE06": {"mean_conductivity_at_300_K_without_free_carriers_W_per_m_K": {"pure": 70.2, "1e17 per cm³": 69.9, "1e18 per cm³": 67.5, "1e19 per cm³": 53.2, "1e20 per cm³": 25.1, "1e21 per cm³": 9.44}, "defects_per_cm3_that_lower_it_by": {"a tenth": 3e+18, "half": 4.2e+19}, "with_1e20_defects_per_cm3": {"fall_at_300_K_percent": 64, "added_thermal_resistivity_at_300_K_m_K_per_kW": 26, "conductivity_at_300_K_with_part_of_the_scattering_W_per_m_K": {"the change of mass alone": 36.3, "the change of the bonds alone": 26.8}, "other_conductivities_W_per_m_K": {"at 200 K": {"pure": 124, "with_defects": 34.1}, "at 400 K": {"pure": 46.4, "with_defects": 20.2}, "at 600 K": {"pure": 26.5, "with_defects": 14.6}, "with boundaries that limit free paths to 20 nm, at 300 K": {"pure": 5.17, "with_defects": 3.56}, "with boundaries that limit free paths to 100 nm, at 300 K": {"pure": 14.8, "with_defects": 7.34}, "with boundaries that limit free paths to 1000 nm, at 300 K": {"pure": 39.8, "with_defects": 14.4}}, "below_which_half_of_the_heat_is_carried_by_relaxation_times_at_300_K": {"frequency_THz": {"pure": 1.6}, "free_path_nm": {"pure": 690}}, "mean_scattering_rates_of_phonons_at_300_K_per_ns": {"0.5 THz": {"by_the_defects": 0.094, "by_their_mass_alone": 0.038, "by_their_bonds_alone": 0.059, "in_the_pure_crystal": 1.1}, "1 THz": {"by_the_defects": 1.8, "by_their_mass_alone": 0.64, "by_their_bonds_alone": 1.5, "in_the_pure_crystal": 4.9}, "1.5 THz": {"by_the_defects": 15, "by_their_mass_alone": 3.7, "by_their_bonds_alone": 22, "in_the_pure_crystal": 4.6}, "2 THz": {"by_the_defects": 44, "by_their_mass_alone": 14, "by_their_bonds_alone": 54, "in_the_pure_crystal": 17}}}, "lowest_resonance": {"frequency_THz": 3.1}, "the_guest's_neighbours": [{"to": "4 P", "distance_Å": 2.45, "stretching_constant_eV_per_Å2": 2.4}], "In's_neighbours_in_the_pure_crystal": [{"to": "4 P", "distance_Å": 2.56, "stretching_constant_eV_per_Å2": 5.8}], "principal_stiffnesses_against_moving_that_atom_alone_eV_per_Å2": {"Li": [3.7, 3.7, 3.7], "In in the pure crystal": [9.4, 9.4, 9.4]}}, "PBEsol": {"mean_conductivity_at_300_K_without_free_carriers_W_per_m_K": {"pure": 52.4, "1e17 per cm³": 52.2, "1e18 per cm³": 50.5, "1e19 per cm³": 39.9, "1e20 per cm³": 19.9, "1e21 per cm³": 7.96}, "defects_per_cm3_that_lower_it_by": {"a tenth": 3.1e+18, "half": 4.6e+19}, "with_1e20_defects_per_cm3": {"fall_at_300_K_percent": 62, "added_thermal_resistivity_at_300_K_m_K_per_kW": 31, "conductivity_at_300_K_with_part_of_the_scattering_W_per_m_K": {"the change of mass alone": 29.6, "the change of the bonds alone": 21.1}, "other_conductivities_W_per_m_K": {"at 200 K": {"pure": 97.6, "with_defects": 27.6}, "at 400 K": {"pure": 34.2, "with_defects": 15.8}, "at 600 K": {"pure": 18.5, "with_defects": 11.0}, "with boundaries that limit free paths to 20 nm, at 300 K": {"pure": 4.65, "with_defects": 3.2}, "with boundaries that limit free paths to 100 nm, at 300 K": {"pure": 12.4, "with_defects": 6.21}, "with boundaries that limit free paths to 1000 nm, at 300 K": {"pure": 30.6, "with_defects": 11.4}}, "below_which_half_of_the_heat_is_carried_by_relaxation_times_at_300_K": {"frequency_THz": {"pure": 1.4}, "free_path_nm": {"pure": 630}}, "mean_scattering_rates_of_phonons_at_300_K_per_ns": {"0.5 THz": {"by_the_defects": 0.15, "by_their_mass_alone": 0.049, "by_their_bonds_alone": 0.11, "in_the_pure_crystal": 1.5}, "1 THz": {"by_the_defects": 3.5, "by_their_mass_alone": 0.87, "by_their_bonds_alone": 3.4, "in_the_pure_crystal": 4.5}, "1.5 THz": {"by_the_defects": 30, "by_their_mass_alone": 5.7, "by_their_bonds_alone": 58, "in_the_pure_crystal": 9.6}, "2 THz": {"by_the_defects": 59, "by_their_mass_alone": 28, "by_their_bonds_alone": 46, "in_the_pure_crystal": 27}}}, "lowest_resonance": {"frequency_THz": 2.8}, "the_guest's_neighbours": [{"to": "4 P", "distance_Å": 2.43, "stretching_constant_eV_per_Å2": 2.6}], "In's_neighbours_in_the_pure_crystal": [{"to": "4 P", "distance_Å": 2.57, "stretching_constant_eV_per_Å2": 5.6}], "principal_stiffnesses_against_moving_that_atom_alone_eV_per_Å2": {"Li": [3.8, 3.8, 3.8], "In in the pure crystal": [8.9, 8.9, 8.9]}}}, "agreement": "At 300 K, 1e20 of these defects per cm³ lower the mean conductivity by 63% in r²SCAN, 64% in HSE06 and 62% in PBEsol. So the methods roughly agree on the added resistivity, whose largest value is 1.22 times the smallest. Beside that of the In that it replaces, the guest's mean stiffness is 59% lower in r²SCAN, 60% lower in HSE06 and 57% lower in PBEsol. In every method the change of the bonds alone scatters more than that of mass. The lowest resonance is at 3.0 THz in r²SCAN, 3.1 THz in HSE06 and 2.8 THz in PBEsol.", "structure": {"host": {"cell_in_Å": {"r²SCAN": {"a": 5.947}, "HSE06": {"a": 5.922}, "PBEsol": {"a": 5.932}}, "sites_in_r²SCAN": [["In", "4a", 0.0, 0.0, 0.0], ["P", "4c", 0.25, 0.25, 0.25]], "starting_structure": "a measured one from the Crystallography Open Database"}, "the_guest's_place_in_r²SCAN_as_fractions_of_the_cell": [0.0, 0.0, 0.0], "nearby_atoms_in_r²SCAN_in_Å_from_the_guest_with_x_along_a_and_y_in_the_plane_of_a_and_b": [["Li", 0.0, 0.0, 0.0], ["P", 1.42, 1.42, 1.42], ["P", -1.42, -1.42, 1.42], ["P", -1.42, 1.42, -1.42], ["P", 1.42, -1.42, -1.42], ["In", 2.92, 2.92, 0.06], ["In", -2.92, -2.92, 0.06], ["In", -2.92, 0.06, -2.92], ["In", -0.06, 2.92, -2.92], ["In", 2.92, 0.06, 2.92], ["In", -0.06, -2.92, 2.92], ["In", 2.92, -2.92, -0.06], ["In", 0.06, -2.92, -2.92], ["In", 2.92, -0.06, -2.92], ["In", -2.92, 2.92, -0.06], ["In", -2.92, -0.06, 2.92], ["In", 0.06, 2.92, 2.92]]}, "notes": {"on all the methods": ["These values are for this defect alone, spread at random, with no clusters or precipitates. The higher concentrations may be far more than the crystal can dissolve.", "A charged defect comes with free carriers or with other defects that balance its charge, and their own scattering is left out, as is any heat that carriers conduct. For a shallow dopant, the free carriers can scatter more than the dopant does.", "The charge's pull on the ions is included only within the supercell. In 16 tests in r²SCAN, carrying it on to 11 Å by Coulomb's law typically raised the added resistivity by about 10% (from −4 to +21%), so it's probably a little low here, unless other charges screen that pull. The rates at the lowest frequencies typically rose by half, and at most nearly threefold, while some others fell. In 56 more tests it moved the lowest resonance by over 10% in about a tenth, and at most by a factor of two.", "Spin–orbit coupling is left out.", "In r²SCAN, the added resistivity at 1e20 per cm³ changes by 2% without the finest mesh of wavevectors, by relaxation times, and by 24% if the second neighbours' own force constants come from the strain alone. So the change in the bonds reaches far, and some of it probably lies beyond the atoms that were moved.", "The pure crystal's own force constants and scattering rates were calculated once beforehand, in 161 core-hours, which the runs below leave out.", "VASP prints its BRMIX warning once in a charged cell's first, rough run, since that starts from neutral atoms' density. That one is harmless."], "on r²SCAN": ["Left free, it lost some of the symmetry of r²SCAN's structure in the small supercell, but gained under 1 meV by that. The single k-point lacks that symmetry too and is the likely cause, so it was relaxed again with the symmetry held, and that is the structure used."], "on PBEsol": ["Left free, it lost some of the symmetry of r²SCAN's structure in the small supercell, but gained under 1 meV by that. The single k-point lacks that symmetry too and is the likely cause, so it was relaxed again with the symmetry held, and that is the structure used."]}, "run_times": ["r²SCAN relaxation in VASP, 3 runs (64 to 216 atoms): 490 to 724 s each on 32 vCPUs (AMD EPYC).", "r²SCAN relaxation in VASP (64 atoms): 72 s on 16 vCPUs (AMD EPYC).", "r²SCAN force constants in VASP (64 atoms): 708 s on 16 vCPUs (Intel Xeon).", "the change in the force constants, and the supercell's stability, 4 runs: 1 to 2 s each on 4 vCPUs (AMD EPYC).", "r²SCAN force constants in VASP, 2 runs (216 atoms): 1,199 to 1,726 s each on 32 vCPUs (AMD EPYC, Intel Xeon).", "the T-matrix, and the Boltzmann equation in phono3py, 3 runs: 337 to 400 s each on 16 vCPUs (AMD EPYC).", "the scattering's phase shifts, for any resonances, 3 runs: 83 to 103 s each on 16 vCPUs (AMD EPYC, Intel Xeon).", "HSE06 relaxation in VASP (64 atoms): 359 s on 16 vCPUs (AMD EPYC).", "HSE06 force constants in VASP (64 atoms): 909 s on 16 vCPUs (Intel Xeon).", "PBEsol relaxation in VASP, 2 runs (64 atoms): 68 to 125 s each on 16 vCPUs (AMD EPYC, Intel Xeon).", "PBEsol force constants in VASP (64 atoms): 219 s on 16 vCPUs (AMD EPYC)."]}